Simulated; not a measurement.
{"formula": "La3YBi3", "space_group": "P2_13", "property": "relaxed structure and formation energy", "method": {"name": "r²SCAN+rVV10", "program": "dft", "known_error": "On compounds with a large volume per atom in our tests, it missed measured formation enthalpies by 0.06 eV per atom and volumes by 1.7% on average. Its competing phases and elements may have used any of our builds. Put on one zero, their energies agreed within 0.13 meV per atom in nine of ten, but about one magnetic run in fifty ended in another state."}, "notes": ["A learned potential took the relaxation's first steps, and DFT finished it. No distortion of lower symmetry was looked for, except any that an order of spins or orbitals brings, so the crystal may be unstable against one.", "The values with spin–orbit coupling rest on a further run, with no atom moved and the spins started along c. All the others leave it out. In our tests on four compounds of Pb, formation energies lay 0.12 eV per atom below measured enthalpies on average without the coupling, and 0.03 below with it.", "The hull is built from a list of measured and predicted phases of these elements, in the same method. Most of those were relaxed by a learned potential and then loosely by DFT, which in a few left the potential's cell as it was.", "In our tests the cohesive energies of 22 transition metals missed by 0.4 eV per atom on average, and a compound carries its elements' errors in proportion.", "Without spin–orbit coupling, which lowers free atoms of Tl, Pb, Bi and Po, the cohesive energy is too high.", "The states at the Fermi level are averaged over about 0.1 eV.", "A label such as La1 counts that element's sites, in the structure's order.", "The formation energy is relative to double hcp La, hcp Y (ferromagnetic in r²SCAN+rVV10, unlike the real metal; the moments lower that metal by about 40 meV per Y atom) and rhombohedral Bi.", "Our list of phases has no other structure of this formula, so none was compared."], "caution": "Some of these results are doubtful; see the notes after them.", "values": {"formation_energy_eV_per_atom": -1.069, "energy_above_hull_meV_per_atom": 49, "cohesive_energy_eV_per_atom": 4.59, "band_gap_eV": 0.0, "states_at_fermi_level_per_eV_per_atom": 0.57, "unenhanced_sommerfeld_coefficient_mJ_per_K2_per_mol_of_atoms": 1.34, "density_g_per_cm3": 8.12, "volume_Å3_per_atom": 33.07, "magnetic_order": "ferromagnetic", "kind_of_order_is_decided_in_this_method": true, "net_moment_μB_per_formula_unit": 2.69, "formation_energy_with_spin_orbit_eV_per_atom": -1.048, "band_gap_with_spin_orbit_eV": 0.0, "states_at_fermi_level_with_spin_orbit_per_eV_per_atom": 0.54, "dimensions_of_bonding": 3, "is_polar": false, "nearest_neighbours_Å": {"Y–Bi": 3.2, "La–Bi": 3.25}, "neighbours": {"La1": "6 Bi (3 at 3.25 and 3 at 3.55 Å) and 3 La at 3.74 Å", "La2": "6 Bi (3 at 3.29 and 3 at 3.47 Å) and 3 Y at 3.76 Å", "La3": "6 Bi (3 at 3.26 and 3 at 3.51 Å) and 3 La at 3.74 Å", "Y": "6 Bi (3 at 3.20 and 3 at 3.49 Å) and 3 La at 3.76 Å", "Bi": "2 Y at 3.20 and 3.49 Å and 6 La at 3.25 to 3.55 Å"}, "lowest_mixture_of_other_formulas": [{"formula": "LaBi", "space_group": "Fm-3m", "share_of_atoms": 0.857, "formation_energy_eV_per_atom": -1.305, "structure_is_from": "the Materials Project"}, {"formula": "Y", "share_of_atoms": 0.143}], "energy_above_that_mixture_meV_per_atom": 49}, "structure": {"cell": {"a": 9.747}, "sites": [["La", "4a", 0.0712, 0.0712, 0.0712], ["La", "4a", 0.3175, 0.3175, 0.3175], ["La", "4a", 0.5732, 0.5732, 0.5732], ["Y", "4a", 0.8226, 0.8226, 0.8226], ["Bi", "12b", 0.0074, 0.7482, 0.1208]], "relaxed_in": "r²SCAN+rVV10", "before_relaxation": {"source": "a calculated one from the Alexandria database", "space_group": "P2_13", "cell": {"a": 9.77}, "sites": [["La", "4a", 0.0725, 0.0725, 0.0725], ["La", "4a", 0.3164, 0.3164, 0.3164], ["La", "4a", 0.5747, 0.5747, 0.5747], ["Y", "4a", 0.8225, 0.8225, 0.8225], ["Bi", "12b", 0.0074, 0.7477, 0.1191]]}}, "notes_on_the_results": {"notes": ["DFT often gives a metal weak moments that the real one lacks, so this one's may not be real."]}, "run_times": {"relaxation_and_ground_state": ["The learned potential PET-MAD, first guess at the structure, which DFT may not use (28 atoms): 13 s on 4 vCPUs (Intel Xeon).", "r²SCAN+rVV10 single point, 14 runs: from 37 s (28 atoms, 54 k-points, light settings) to 9.4 min (56 atoms, 32 k-points, spin-polarised, light settings) on 16 vCPUs (Intel Xeon), summing to 39 min.", "r²SCAN+rVV10 relaxation, 3 runs (spin-polarised): from 91 s (28 atoms, 54 k-points, 4 steps) to 21 min (56 atoms, 24 k-points, 4 steps) on 16 vCPUs (Intel Xeon), summing to 37 min.", "r²SCAN+rVV10 relaxation (56 atoms, 64 k-points, spin-polarised, 2 steps): 13 min on 32 vCPUs (Intel Xeon).", "r²SCAN+rVV10 single point, 9 runs (28 atoms, 54 k-points, spin-polarised, light settings): 2.9 to 31 min each on 16 vCPUs, summing to 2.0 h.", "r²SCAN+rVV10 single point with band energies, 2 runs (28 atoms, 128 k-points, spin-polarised): 81 s (bands at 2 k-points) and 3.9 min (bands at 32 k-points) on 16 vCPUs (Intel Xeon).", "r²SCAN+rVV10 single point with density of states (28 atoms, 3×3×3 k-mesh, 6×6×6 k-mesh for the density of states, spin-polarised): 97 s on 16 vCPUs (Intel Xeon).", "r²SCAN+rVV10+SOC single point with density of states (28 atoms, 3×3×3 k-mesh, 6×6×6 k-mesh for the density of states): 12 min on 16 vCPUs (Intel Xeon).", "Together these used 65 vCPU-hours."]}}